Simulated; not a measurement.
{"formula": "VRu2Rh", "space_group": "P4/mmm", "property": "Bader charges", "method": {"name": "r²SCAN, with Bader's analysis of the density", "program": "our DFT code", "known_error": "In our tests on over 100 crystals, our DFT code's and VASP's mean charges of an element differed by 0.01 e in the median, and by about 0.3 e at most, in perchlorates, where our DFT code's match a calculation with all the electrons."}, "notes": ["A Bader charge is not an oxidation state: in a salt it's usually smaller, and in an alloy it also counts how the atoms share the space.", "Our own script averages the atoms' charges, and gives any maximum of the density on a bond between two like atoms of a non-metal or metalloid to those atoms.", "Electrons between the atoms, as in an electride, count as an atom's unless the density has a maximum there."], "values": {"mean_charges_e": {"V": 1.23, "Ru": -0.32, "Rh": -0.59}, "mean_basin_volumes_Å3": {"V": 9.1, "Ru": 14.8, "Rh": 15.0}}, "structure": {"cell": {"a": 3.762, "c": 3.795}, "sites": [["V", "1a", 0, 0, 0], ["Ru", "2e", 0, 0.5, 0.5], ["Rh", "1c", 0.5, 0.5, 0]], "relaxed_in": "r²SCAN", "starting_structure": "a calculated one from the Alexandria database"}, "ground_state": {"method": "r²SCAN", "program": "our DFT code", "energy_above_hull_meV_per_atom": 63, "magnetic_order": "none"}, "run_times": {"this_property": ["Our DFT code, r²SCAN single point with Bader charges (4 atoms, 3,920 k-points): 22 s on 4 vCPUs (AMD EPYC)."]}}